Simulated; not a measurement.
{"material": "amorphous SiO₂/largely crystalline HfO₂ with an oxide layer of 50% Dy and 50% Nd", "family": "dipole layers between amorphous silica and largely crystalline hafnia", "design": {"dopant": "Dy", "codopant": "Nd", "share": 50}, "added_cations_1e14_per_cm2": {"Dy": 3.63, "Nd": 3.63}, "method": "Learned potentials made this structure. NEP89 quenched the two films, and PET-MAD relaxed them, and then, with every mass set to 25 u, melted the middle of the stack at 5000 K, held it at 3200 K for 4.5 ps, cooled it to 1400 K in 9 ps and then to 100 K, and relaxed it. r²SCAN in our DFT code at 500 eV (PAW, Γ point, dipole correction) then relaxed it for up to 12 steps, towards 0.12 eV/Å. Atoms tagged 0 stayed where the potentials put them, and those tagged 2 moved as one body. The undoped stacks' and crystalline oxides' values were calculated beforehand in our DFT code, with the same PAW files. A threshold shift is the vacuum step of a blank, which is the same stack with a layer of HfO₂, less this stack's. The learned potential is poor for open 4f shells, so it melted Y in place of Dy, and only the DFT relaxation tells the two apart. There Dy is trivalent, with its 4f electrons held in the core, so their levels are left out of the gap. The learned potential is poor for open 4f shells, so it melted La in place of Nd, and only the DFT relaxation tells the two apart. There Nd is trivalent, with its 4f electrons held in the core, so their levels are left out of the gap.", "check_against_measurements": {"summary": "This method missed its check against measured shifts twice. At first, against the stack with no layer, only three of La, Al, Y, Mg and Sc had the right sign, where four were asked. The blank was brought in after that, and Ti, Ta, Sr and three lanthanides were tried, the last with Y standing in for them in the melt. Differences between layers were then 0.32 V off (root mean square), where 0.25 was allowed and predicting no change gives 0.44. Against the blank, ten of the 11 shifts were too negative, and two of the three measured as positive weren't reproduced. The most negative shift was about twice the largest reported for it, and for the four new elements with negative measured shifts, differences were no better than predicting none. So the check supports a large change's direction, and not its size. Most measured doses are unknown, and two values are inferred from abstracts. The other elements, and the gap, thickness and energy, are unchecked.", "properties": {"threshold shift": {"bar": "missed, with differences between layers 0.32 V off, where 0.25 was allowed and predicting no change gives 0.44, and two of three measured positive shifts not reproduced", "least_change_taken_as_resolved": "0.75 V"}}}, "limits": "There is no silicon channel, gate metal or fixed charge, and the layer was put at the interface by hand. The potentials have no explicit long-range electrostatics. PET-MAD's energies favour large dipoles more than r²SCAN's do, so it probably exaggerates differences between layers. The slab's free faces can set its gap. The melt's height is fixed by an assumed volume for each oxide, which the added thickness mostly repeats.", "caution": "Some of these results are doubtful; see the notes after them.", "zero_of_the_shifts": "The blank only adds HfO₂ to HfO₂, which should shift nothing, yet its vacuum step lies 0.26 ± 0.05 V from that of the stack with no layer, for an unknown cause. So the zero of these shifts is unsure by about that much, and those from the blank were mostly more negative than the measured ones.", "cells": 128, "threshold_shift_V": {"mean": -0.592, "standard_error": 0.069}, "added_thickness_angstrom": {"mean": 2.647, "standard_error": 0.023}, "slab_gap_r2SCAN_plus_HSE06_opening_eV": {"mean": 5.003, "standard_error": 0.04}, "energy_per_cation_from_crystalline_oxide_eV": {"mean": -0.237, "standard_error": 0.03}, "single_cells_shifts_V": [0.81, 0.42, -3.25, -0.51, -1.21, 1.38, -0.12, -1.02, -1.87, -0.85, -0.88, -0.59, -1.43, -0.58, -0.21, -0.62, -1.4, -1.05, -0.32, -0.22, -1.13, 0.18, -1.47, 0.63, -1.29, -1.18, -1.47, -0.8, -1.18, -0.74, 0.01, -0.11, -1.24, -0.2, -0.48, -0.17, -1.04, -0.38, -1.2, 0.08, -0.88, -0.01, -0.17, -0.05, -1.27, -0.19, 1.01, -0.32, -0.21, -0.3, -0.33, -0.47, -0.35, -0.21, 0.01, 1.21, -0.37, 0.01, -0.15, -2.15, 0.4, -1.37, -0.31, -0.39, -0.15, 0.12, 1.33, -0.83, -1.73, -0.32, -0.98, 1.06, -0.98, -2.22, -1.47, -0.2, -1.41, -1.05, -1.13, -0.75, -1.1, 0.09, -0.9, -0.38, 0.19, -2.9, -0.58, -1.02, -0.83, -1.12, -0.09, -0.98, -1.85, -0.19, 0.16, -0.44, -1.62, -1.06, -0.76, -2.68, -0.47, 0.15, 0.02, 0.42, 0.07, -1.55, -0.78, -0.25, -0.2, -0.67, -0.34, -0.41, -0.5, -1.12, -0.43, -0.95, -0.86, -0.1, -0.96, -0.42, 0.13, -0.33, 0.23, -1.1, -0.48, -0.51, 0.27, -2.28], "report": "Means over 128 cells, each ± its standard error. Learned potentials melted, quenched and relaxed them, and r²SCAN relaxed their middles further.\nThreshold shift from the blank: −0.59 ± 0.07 V. Single cells scatter by 0.78 V, with quartiles of −1.06, −0.47 and −0.15 V.\nThat is a dipole of −0.22 ± 0.03 D for each added cation, counted positive where the hafnia's side is positive.\nFrom the stack with no layer, the shift would be −0.33 ± 0.07 V. The check against measurements didn't settle which zero is better.\nFormal ionic charges on the same atoms, with no electronic screening, would give −0.99 ± 0.32 V from the blank.\nIn 4 of the cells, HSE06 at fixed atoms moves the shift by +0.00 ± 0.04 V. That isn't included.\nMeasured with Dy alone, in other stacks: about −0.25 V from a 1 nm cap, of which an unknown share reached the interface (Van Elshocht et al., Journal of Vacuum Science and Technology B 27, 209, 2009).\nNo measured shift was compared for Nd.\nDy: effective coordination number 5.3, with Dy–O bonds of 2.26 Å. Of its oxygens, 45% also bind Si and 57% Hf. Its depths have a standard deviation of 2.0 Å.\nNd: effective coordination number 5.4, with Nd–O bonds of 2.39 Å. Of its oxygens, 47% also bind Si and 55% Hf. Its depths have a standard deviation of 2.0 Å.\nAgainst the stack with no layer, Si–O–Si bridges change by −2.7 ± 0.2 a cell, and oxygens on just one Si by +5.6 ± 0.4. Against the blank, whose HfO₂ itself opens about two bridges, they change by −0.7 ± 0.2 and +1.5 ± 0.4.\nThickness added to the stack with no layer: +2.65 ± 0.02 Å. The melt was held 2.81 Å taller, by an assumed 38.7 Å³ for each added cation with its oxygen, so this thickness mostly repeats an input.\nGap of the whole slab: 5.00 ± 0.04 eV, against 5.09 in the blank. It is r²SCAN's mean of 4.00 eV, plus the 1.00 eV that HSE06 adds in 4 of the cells.\nIn r²SCAN the highest filled state lies 95% on O, with 30% in the two unmelted outer layers. In r²SCAN the lowest empty state lies 48% on O, 37% on Hf, 7% on Nd, with 54% in the two unmelted outer layers. A state's shares are as our DFT code divides it among the atoms, and another division would give other shares.\nEnergy to take in a cation from Dy₂O₃ (space group 206, relaxed in r²SCAN in VASP) and Nd₂O₃ (space group 206, relaxed in r²SCAN in VASP): −0.24 ± 0.03 eV. It includes what the fast quench leaves in the glass.\nThe learned potential is poor for open 4f shells, so it melted Y in place of Dy, and only the DFT relaxation tells the two apart. There Dy is trivalent, with its 4f electrons held in the core, so their levels are left out of the gap.\nThe learned potential is poor for open 4f shells, so it melted La in place of Nd, and only the DFT relaxation tells the two apart. There Nd is trivalent, with its 4f electrons held in the core, so their levels are left out of the gap.\nr²SCAN's root mean square force on the melted atoms was 0.25 eV/Å before it relaxed them. The largest force left in a cell has a median of 0.11 eV/Å, and is at most 1.82.", "notes_on_the_results": {"known_limit": "Where our DFT code holds a lanthanide's 4f shell in the core, it uses pslibrary's PAW files with an added f projector. That projector was set by agreement with VASP, so a repeat in VASP isn't wholly independent. "}, "run_times": ["melt and quench of 2 cells with the learned potential PET-MAD, 64 runs (164 atoms): 3,372 to 6,911 s each on 4 vCPUs (AMD EPYC).", "r²SCAN relaxation in our DFT code, 128 runs (164 atoms): 130 to 1,704 s each on 16 vCPUs (AMD EPYC, Intel Xeon).", "HSE06 single point in our DFT code, 4 runs (164 atoms): 450 to 790 s each on 16 vCPUs (AMD EPYC)."]}